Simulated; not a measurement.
{"step": "MoO2NBr* → MoO2N* + Br*", "face": "β-Mo₂N(001)", "about": "Part of a network of reactions for the thermal atomic layer deposition of Mo2N on itself. The slab was cut from the crystal at rev-vdW-DF2's lattice (a = 4.244, c = 7.987 Å), and is 10.3 Å thick, with its lowest 67% of atoms held and Mo and N outermost. In rev-vdW-DF2 it had the lowest surface energy of 12 endings with the film's own formula, of 8 low-index faces that aren't polar, each in its smallest cell. In rev-vdW-DF2's tests of this slab with Cl, CO and an adatom, a finer k-mesh than the energies' moved an energy of adsorption by up to 0.03 eV (1.3%), a wider cell (where the site was the same) by 0.01 eV (0.4%), and more held layers by 0.01 eV (0.6%), where the percentages are of those energies' mean size. In rev-vdW-DF2 3.5% of the bulk crystal's phonon modes are imaginary, down to 125i cm⁻¹, so it may distort, though this slab didn't. By that functional's static energies this ending would take up more N wherever the film is stable, so a lone fragment here binds to a face that would probably be partly covered. Vibrations are taken on a rigid slab, so by the reduced mass the stretch of a bond to one of its N, other than H's, can be a quarter or more too low. The film is taken to be this form of the crystal, though it may grow in another, or be amorphous.", "method": "Plane-wave PAW DFT in our DFT code. rev-vdW-DF2 made the structures and vibrations, from starts that learned potentials proposed, and r²SCAN+rVV10, optB88-vdW and RPBE are single points on those structures. optB88-vdW is close kin to rev-vdW-DF2, so their agreement shows little, and RPBE has no dispersion, so it binds large fragments too weakly. A star marks what is adsorbed. Each fragment is alone in its cell on a clean face, where a film that grows is crowded and rough. Energies are electronic, with no zero-point energy unless they say so. The slab is Mo72N36, with its lowest 72 atoms held, in a cell of 1.08 nm² by 25 Å, with a dipole correction. Its k-mesh is 2×2 shifted for structures and 3×3 shifted for energies, which are extrapolated from a Gaussian smearing of 0.2 eV. Each energy had a search for lower electronic states. rev-vdW-DF2's also tested for a magnet, and the other methods have spin only where it found one. Wavenumbers are with the slab held still, so by the reduced mass the stretch of a bond to one of its atoms is too low, by up to about half where that atom is much the lighter. Reactants and products are each at their lowest found, and apart, from runs that aren't among those timed here. Atoms count as bonded within 1.22 times the sum of their covalent radii plus 0.1 Å, and hollows of different stacking aren't told apart.", "search": "The learned potential PET-MAD began 18 scans and 40 guesses with the bonds half made, and refined the lowest, which it also tried at 24 other places. Another learned potential climbed from 32 copies of the lowest tops. DFT tried 3 of the lowest paths, and a lower one may exist. Moves between sites and conformers are taken to be faster than the step. One calculator jumped between all these structures, which is the likely cause of any warning on its trajectory's energy.", "known_errors": ["Against 15 barriers of small molecules on Ru, Rh, Ir and NiAl, derived from measurements (three are those of functionals that match molecular beams, one of them RPBE), the mean absolute error was 0.41 eV (46% of the mean size) in rev-vdW-DF2, 0.50 (55%) in r²SCAN+rVV10, 0.35 (39%) in optB88-vdW and 0.16 (18%) in RPBE. On average rev-vdW-DF2 put the 7 from the gas 0.56 eV (77%) too low, the 5 splittings on the surface 0.29 eV (31%) too low and the 3 recombinations 0.28 eV (22%) too high. In rev-vdW-DF2, 29 differences between them of over 0.2 eV (0.87 on average) were 58% off, and 86% had the right sign. So rev-vdW-DF2 missed our pass mark (0.2 eV and 25%, with differences under 50% off and 85% right in sign). RPBE met it. Trends between faces are barely tested. No measured case had a halogen, a precursor or a large ligand, or was on Mo or a silicide.", "In all 26 whole reactions that were checked against tabulated enthalpies (of metal halides, carbonyls and RuO₄), all four methods put the way from the gaseous precursor to the film too far uphill, by a mean 1.6 to 1.9 eV a molecule (47% to 57% of the mean size). Their spread doesn't show this error, and how it's shared among the steps is unknown.", "A random 162 steps were searched again on PET-MAD alone, about three times as hard and from another seed. In rev-vdW-DF2 its top was over 0.1 eV lower (about 14% of a typical barrier) in 24, and that much higher in 11. Only 10 of the lower ones were converged saddles that lead to the products, and those were at most 0.5 eV lower.", "As a test of the program alone, VASP made r²SCAN+rVV10 single points on the same structures for 1099 steps of smaller fragments without spin. Its barriers differed from our DFT code's by a mean 0.004 eV (0.6% of their mean size), and by at most 0.03."], "outcome": "The top is a saddle that was converged on DFT's forces, with a negative curvature along its mode. DFT relaxations from its two sides gave the structures before and after it. Those could stop at 0.05 eV/Å, so either may be a shelf and no true minimum.", "top_above_the_reactants_eV": {"rev-vdW-DF2": 0.02, "r²SCAN+rVV10": 0.02, "optB88-vdW": 0.02, "RPBE": 0.03, "range": "0.01 eV, of values near zero (0.00 eV without RPBE)"}, "reaction_energy_eV": {"rev-vdW-DF2": -0.38, "r²SCAN+rVV10": -0.29, "optB88-vdW": -0.34, "RPBE": -0.23, "range": "0.15 eV, 48% of their mean size (0.09 eV without RPBE)", "signs": "agree"}, "rates": {"about": "By transition-state theory, at kT/h over the highest in free energy of the top and the two sides, with no tunnelling, diffusion or count of equivalent paths. Where two fragments meet, a constant is per site, and is to be multiplied by both coverages. The adsorbate's atoms vibrate harmonically on a rigid slab, with imaginary modes and those under 50 cm⁻¹ raised to that, which understates the entropy of what is loosely bound.", "°C": [200, 300, 400], "forward": {"rev-vdW-DF2_zero_point_change_to_the_top_eV": -0.01, "rev-vdW-DF2_prefactor_over_the_top_at_300_°C_per_s": "3.0e+12", "log10_rate_constant_per_s": {"rev-vdW-DF2": [12.3, 12.4, 12.4], "r²SCAN+rVV10": [12.3, 12.3, 12.4], "optB88-vdW": [12.4, 12.4, 12.4], "RPBE": [12.2, 12.3, 12.3], "range": [0.2, 0.1, 0.1], "range_without_RPBE": [0.1, 0.1, 0.0]}}, "backward": {"rev-vdW-DF2_zero_point_change_to_the_top_eV": 0.0, "rev-vdW-DF2_prefactor_over_the_top_at_300_°C_per_s": "8.1e+11", "log10_rate_constant_per_s": {"rev-vdW-DF2": [7.6, 8.4, 8.9], "r²SCAN+rVV10": [8.6, 9.2, 9.6], "optB88-vdW": [8.1, 8.7, 9.2], "RPBE": [9.2, 9.6, 10.0], "range": [1.6, 1.2, 1.1], "range_without_RPBE": [1.0, 0.8, 0.7]}}}, "in_rev-vdW-DF2": {"apart": {"MoO2NBr*": "Mo to 4 Mo; Br to 1 Mo; N to 1 Mo; O to 1 Mo (×2)", "MoO2N*": "Mo to 4 Mo; N to 2 Mo; O to 1 Mo (×2)", "Br*": "Br to 4 Mo"}, "along_the_path": {"before": {"eV_against_the_top_on_the_structures_mesh": -0.03, "parting_Mo1–Br2_Å": 2.86, "bonded": "Mo to 4 Mo; Br to 1 Mo; N to 1 Mo; O to 1 Mo (×2)"}, "top": {"eV_against_the_top_on_the_structures_mesh": 0.0, "parting_Mo1–Br2_Å": 3.25, "bonded": "Mo to 4 Mo; Br to 1 Mo; N to 1 Mo; O to 1 Mo (×2)"}, "after": {"eV_against_the_top_on_the_structures_mesh": -0.12, "parting_Mo1–Br2_Å": 4.04, "bonded": "Mo to 4 Mo; Br to 2 Mo; N to 1 Mo; O to 1 Mo (×2)"}}, "at_the_top": {"bonds_to_the_slab_Å": {"Mo1–Mo(s)": [2.69, 2.72, 2.72, 3.14], "Br2–Mo(s)": [2.6], "N3–Mo(s)": [1.95], "O4–Mo(s)": [1.91], "O5–Mo(s)": [1.91]}, "own_bonds_Å": {"Mo1–N3": 1.78, "Mo1–O4": 1.96, "Mo1–O5": 1.96}, "bader_charge_e": -1.96, "bader_charges_e": {"Mo1": 1.51, "Br2": -0.52, "N3": -0.97, "O4": -0.99, "O5": -0.99}, "work_function_eV": {"clean": 4.15, "with_it": 4.88}, "d_band_centre_of_the_bonded_atoms_when_clean_eV": -0.3, "largest_move_of_a_slab_atom_Å": 0.21, "wavenumbers_cm-1": "37i 53 115 137 158 215 236 246 337 389 394 519 621 626 774", "structure_Å": "Mo1 0.00 0.00 1.72; Br2 2.34 2.22 2.08; N3 -1.27 -1.25 1.74; O4 -1.10 1.62 1.81; O5 1.61 -1.12 1.80; Mo(s) 1.67 1.66 -0.37; Mo(s) -1.34 -1.32 -0.21; Mo(s) 1.58 -1.27 -0.10; Mo(s) -1.26 1.60 -0.10"}}, "run_times": ["a search for a fragment's poses with the learned potential PET-MAD (113 atoms): 722 s on 16 vCPUs (AMD EPYC).", "a search for a step's saddles with the learned potential PET-MAD (113 atoms): 2,381 s on 16 vCPUs (Intel Xeon).", "rev-vdW-DF2 search for a saddle and its ends in our DFT code, with the learned potential PET-MAD choosing the steps, 2 runs (113 atoms): 468 to 1,176 s each on 16 vCPUs (AMD EPYC).", "rev-vdW-DF2 relaxation of a slab in our DFT code (108 atoms): 56 s on 16 vCPUs (AMD EPYC).", "rev-vdW-DF2 single point on a slab in our DFT code, with a search for lower electronic states, 3 runs (108 to 113 atoms): 35 to 1,720 s each on 16 vCPUs (AMD EPYC, Intel Xeon).", "r²SCAN+rVV10 single point on a slab in our DFT code, with a search for lower electronic states, 2 runs (108 to 113 atoms): 260 to 332 s each on 16 vCPUs (AMD EPYC, Intel Xeon).", "optB88-vdW single point on a slab in our DFT code, with a search for lower electronic states, 2 runs (108 to 113 atoms): 196 to 247 s each on 16 vCPUs (Intel Xeon).", "RPBE single point on a slab in our DFT code, with a search for lower electronic states, 2 runs (108 to 113 atoms): 77 to 180 s each on 16 vCPUs (AMD EPYC, Intel Xeon).", "searches for saddles and their ends with a learned potential, and not DFT (113 atoms): 34 s on one shared H100.", "rev-vdW-DF2 force constants of an adsorbate by finite differences in our DFT code (113 atoms): 750 s on 16 vCPUs (Intel Xeon)."]}